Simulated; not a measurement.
{"formula": "NaF", "space_group": "Fm-3m", "property": "sound speeds, the Debye temperature, and rough estimates of the thermal conductivity", "method": {"name": "Christoffel's equation for sound, starting from the crystal as relaxed in r²SCAN", "program": "dft", "run_in": "r²SCAN", "by_quantity": ["Debye temperature, longitudinal speed of sound, transverse speed of sound: r²SCAN, from the elastic constants"], "in_general": "The elastic constants, from strained cells in the ground state's own method, give the speeds and the Debye temperature. Cahill's model gives the conductivity of a glass, and Slack's formula a rough one for the crystal, with no scattering calculated and the anharmonicity guessed from Poisson's ratio. In our test on 51 measured crystals, with r²SCAN's elastic constants, Slack's was typically off by a factor of 2.6, either way. The ground state's own program gives the stresses. Our own scripts fit the elastic constants to them, and apply the published formulas."}, "values": {"longitudinal_sound_speed_of_a_polycrystal_in_km/s": 5.95, "shear_sound_speed_of_a_polycrystal_in_km/s": 3.51, "Debye_mean_of_the_sound_speeds_in_km/s": 3.87, "highest_sound_speed_in_any_direction_in_km/s": 6.43, "lowest_sound_speed_in_any_direction_in_km/s": 3.17, "acoustic_impedance_of_a_polycrystal_in_MRayl": 17.1, "Debye_temperature_from_the_elastic_constants_in_K": 502, "least_lattice_thermal_conductivity_at_300_K_by_Cahill's_model_in_W/(m_K)": 1.16, "lattice_thermal_conductivity_at_300_K_by_Slack's_formula_in_W/(m_K)": 20.5}, "structure": {"cell": {"a": 4.594}, "sites": [["Na", "4a", 0, 0, 0], ["F", "4b", 0.5, 0.5, 0.5]], "relaxed_in": "r²SCAN", "starting_structure": "a measured one from the Crystallography Open Database"}, "notes_on_the_results": {"notes": ["Sound, from the elastic constants by the DFT code's r²SCAN: in a polycrystal 5.95 km/s lengthwise and 3.51 in shear, from a bulk modulus of 54.5 GPa, a shear modulus of 35.5 GPa and a density of 2.88 g/cm³. Its acoustic impedance is 17.1 MRayl.", "The three waves' speeds in km/s are 6.43, 3.17 and 3.17 along a. Over all directions they range from 3.17 to 6.43.", "Debye temperature: 502 K, from a mean speed of 3.87 km/s, which is over the single crystal's directions and weights the slowest waves most.", "Cahill's model gives 1.16 W/(m K) at 300 K for the conductivity that its lattice would have as a glass, which is roughly the least that it could have.", "Slack's formula gives 21 W/(m K) at 300 K, for 2 atoms in the primitive cell and a Grüneisen parameter of 1.42, which is only guessed from Poisson's ratio, 0.23. No scattering of phonons was calculated."]}, "run_times": {"this_calculation": ["r²SCAN relaxation in a fixed cell for the elastic constants, 2 runs (2 atoms, 9×9×9 k-mesh, 1 step): 3 to 4 s each on 4 vCPUs."]}}